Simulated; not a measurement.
{"formula": "La5Al2Bi", "space_group": "I4/mcm", "property": "orbital make-up of the electronic states", "method": {"name": "r²SCAN, with Löwdin's projections of the states", "program": "our DFT code", "known_error": "In our tests on 61 crystals, our DFT code and VASP agreed within 0.05 eV on a centre and 1 point on a share nine times in ten, but another choice of orbitals often changes a share by 10 to 60% of itself, and typically moves a centre by 0.1 eV, or by 0.3 for an early metal's d and 0.7 for a metal's p."}, "notes": ["Our DFT code projects the states on free atoms' orbitals, made orthogonal by Löwdin's method, and our own script averages over energy, so counts and shares are approximate.", "A shell's centre is the mean energy of the middle 80% of its filled states, over all its element's atoms, and its marks are the means around their 10% and 90% points. Its count includes its share of the bonds, so a formally empty shell has one too.", "Energies are from the Fermi level, and states are counted down to −12 eV, or −17 for La 5d, Al 3p, Bi 6s and Bi 6p. A shell may have gaps between its marks, so its centre is a mean and needn't be a level. Weight in a distant band can pull a mark far out, and the centre too.", "Densities of states are of both spins, and are converged to about 5%, except beside narrow peaks and in dips. Those at the Fermi level are averaged over about 0.1 eV, so beside a steep edge they take in its tail.", "The rest of the states lies in shells that aren't named, such as most elements' outer s, or in no orbital, as between the atoms. Most metals' empty p shells aren't projected on, so their neighbours' counts and shares take in part of that weight.", "The d shell of La is wide enough to take in part of the neighbours' states, so its weight in the filled states and at the Fermi level can be too high.", "The f shell of La is empty in the free atom, so its count is mixed in from other states, and its weight in the filled states and at the Fermi level depends much on the projection.", "These states are calculated without spin–orbit coupling, which would split Bi 6p.", "The remaining notes are on the crystal's structure and ground state.", "r²SCAN can give a metal moments that are too large, or that the real one lacks, and can choose the wrong order."], "values": {"filled_shells": {"La 5d": {"electrons_per_atom": 2.2, "centre_eV": -1.32, "lower_mark_eV": -3.9, "upper_mark_eV": -0.2}, "La 4f": {"electrons_per_atom": 0.1, "centre_eV": -0.99, "lower_mark_eV": -3.1, "upper_mark_eV": -0.1}, "Al 3p": {"electrons_per_atom": 2.1, "centre_eV": -1.2, "lower_mark_eV": -3.2, "upper_mark_eV": -0.4}, "Bi 6s": {"electrons_per_atom": 1.6, "centre_eV": -10.98, "lower_mark_eV": -11.1, "upper_mark_eV": -10.9}, "Bi 6p": {"electrons_per_atom": 3.6, "centre_eV": -2.63, "lower_mark_eV": -3.2, "upper_mark_eV": -1.5}}, "states_at_the_fermi_level_per_eV_per_atom": 0.84, "mean_states_per_eV_per_atom_in_ranges_from_the_fermi_level": {"−1.5 to 0 eV": 0.96, "−0.3 to 0 eV": 0.97, "0 to 0.3 eV": 0.88, "0 to 1.5 eV": 1.2}, "shares_at_the_fermi_level_percent": {"La 5d": 76, "Al 3p": 10, "La 4f": 6, "Bi 6p": 2, "the rest": 6}, "states_at_the_fermi_level_per_eV_per_atom_of_its_element": {"La 5d": 1.03, "La 4f": 0.084, "Al 3p": 0.34, "Bi 6s": 0.012, "Bi 6p": 0.11}}, "structure": {"cell": {"a": 8.491, "c": 14.35}, "sites": [["La", "4c", 0, 0, 0], ["La", "16l", 0.1709, 0.6709, 0.1464], ["Al", "8h", 0.383, 0.883, 0], ["Bi", "4a", 0, 0, 0.25]], "relaxed_in": "r²SCAN", "starting_structure": "a calculated one from the Alexandria database"}, "ground_state": {"method": "r²SCAN", "program": "our DFT code", "energy_above_hull_meV_per_atom": 23, "magnetic_order": "ferromagnetic"}, "notes_on_the_results": {"notes": ["Within 1.5 eV of the Fermi level the density of states, per eV and atom and averaged over about 0.1 eV, is highest (2.05) at the upper end of that range. Within 1.5 eV of the Fermi level it is lowest (0.73) at −1.40 eV."]}, "run_times": {"this_property": ["Our DFT code, r²SCAN single point with density of states (16 atoms, 5×5×5 k-mesh, 9×9×9 k-mesh for the density of states, spin-polarised): 2.2 min on 16 vCPUs (AMD EPYC)."]}}